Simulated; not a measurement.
{"material": "amorphous SiO₂/largely crystalline HfO₂ with an oxide layer of 75% Ge and 25% Y", "family": "dipole layers between amorphous silica and largely crystalline hafnia", "design": {"dopant": "Ge", "codopant": "Y", "share": 25}, "added_cations_1e14_per_cm2": {"Ge": 5.44, "Y": 1.81}, "method": "Learned potentials made this structure. NEP89 quenched the two films, and PET-MAD relaxed them, and then, with every mass set to 25 u, melted the middle of the stack at 5000 K, held it at 3200 K for 4.5 ps, cooled it to 1400 K in 9 ps and then to 100 K, and relaxed it. r²SCAN at 500 eV (PAW, Γ point, dipole correction) then relaxed it for up to 12 steps, towards 0.12 eV/Å. Atoms tagged 0 stayed where the potentials put them, and those tagged 2 moved as one body. The undoped stacks' and crystalline oxides' values were calculated beforehand in the DFT code, with the same PAW files. A threshold shift is the vacuum step of a blank, which is the same stack with a layer of HfO₂, less this stack's.", "check_against_measurements": "This method missed its check: for six elements, differences between mean shifts were 0.32 V off, where 0.25 was allowed and predicting no change gives 0.44. That supports a large change's direction, and not its size. The other quantities are unchecked. No measured shift was compared for Ge. Measured with Y alone, in other stacks: −0.14 V for 0.1 nm of its oxide, and −0.22 V for 0.7 nm (Zheng et al., IEEE Transactions on Electron Devices, 2022).", "limits": "There is no silicon channel, gate metal or fixed charge, and the layer was put at the interface by hand. The potentials have no explicit long-range electrostatics. PET-MAD's energies favour large dipoles more than r²SCAN's do, so it probably exaggerates differences between layers. The slab's free faces can set its gap. The melt's height is fixed by an assumed volume for each oxide, which the added thickness mostly repeats.", "note": "This is one small glass. Its step scatters from glass to glass by 0.6 to 1.2 V, depending on the layer, so only the mean of many is a prediction. A state's shares are as the DFT code divides it among the atoms, and another division would give other shares.", "zero_of_the_shifts": "The blank only adds HfO₂ to HfO₂, which should shift nothing, yet its vacuum step lies 0.26 ± 0.05 V from that of the stack with no layer, for an unknown cause. So the zero of these shifts is unsure by about that much, and those from the blank were mostly more negative than the measured ones. This layer's mean shift is negative from the blank and positive from the stack with no layer, so the calculation doesn't show which way it moves a threshold.", "threshold_shift_of_all_cells_V": {"mean": -0.084, "standard_error": 0.071, "cells": 126, "mean_from_the_stack_with_no_layer": 0.177}, "r2SCAN": {"vacuum_step_hafnia_less_silica_eV": -2.041, "slab_gap_eV": 3.938, "highest_filled_state_shares": {"Si": 0.04, "O": 0.95, "Hf": 0.01, "Ge": 0.0, "Y": 0.0}, "lowest_empty_state_shares": {"Si": 0.0, "O": 0.4, "Hf": 0.6, "Ge": 0.01, "Y": 0.0}, "threshold_shift_V": -0.263, "largest_force_left_eV_per_angstrom": 0.114, "dopants": {"Ge": {"effective_coordination_number": 3.94, "oxygen_bond_angstrom": 1.745, "share_of_its_oxygens_on_Si": 0.26, "share_of_its_oxygens_on_Hf": 0.65}, "Y": {"effective_coordination_number": 4.9, "oxygen_bond_angstrom": 2.221, "share_of_its_oxygens_on_Si": 0.5, "share_of_its_oxygens_on_Hf": 0.33}}, "Si_O_Si_bridges": 41, "oxygens_on_one_Si": 14, "O_O_bonds": 0}, "structure_from_the_learned_potentials": {"cell_angstrom": [10.5, 10.5, 29.0], "elements": "Si O Si Si Si O O Si O O Si O O O O O Si O Si O O O O Si O Si Si O O O O Si O O O Si Si Si O O O Si Si Si Si O Si O O O O O O Si O O Si O O O O O O O O O Si O O Si O O Hf Hf O O O O Hf O Hf O O O O O O O Hf O O O O Hf Hf O O O Hf Hf O O Hf Hf O O O Hf O O O O O O O Hf Hf O Hf O O O O O O O O Hf O Hf O Hf Hf O O Hf O Hf O Hf O Hf Hf O O Ge O Ge O O Ge O Ge O O O O Ge O O Y O O O Ge Y O", "tags": "00010100000110000111010101100011010000111011011010101100001101001110101121222121112211121121222212212221221122112221221111221112121121122122111111111111111111111111111", "positions_angstrom": [[4.517, 4.554, 6.124], [3.075, 4.313, 6.818], [4.161, 9.939, 6.141], [8.242, 6.691, 11.604], [8.043, 7.101, 6.207], [4.499, 0.767, 10.16], [4.951, 3.144, 5.468], [3.866, 0.668, 8.622], [1.1, 3.578, 8.484], [8.564, 9.489, 8.573], [5.426, 1.963, 6.485], [8.374, 10.358, 11.099], [3.025, 4.347, 13.406], [9.339, 2.092, 8.212], [1.422, 2.11, 6.377], [8.844, 5.83, 5.61], [1.598, 0.598, 6.958], [3.758, 8.971, 16.762], [7.232, 2.583, 13.216], [8.073, 7.932, 10.599], [9.036, 8.365, 6.269], [4.376, 7.122, 11.759], [6.899, 2.22, 7.05], [2.968, 9.381, 15.418], [2.257, 0.732, 8.436], [5.37, 5.952, 11.118], [8.912, 9.213, 10.098], [7.51, 6.721, 7.704], [4.508, 1.939, 7.839], [8.569, 0.456, 6.316], [1.405, 0.455, 11.457], [1.011, 9.389, 11.469], [5.689, 4.797, 7.231], [8.05, 3.761, 12.51], [2.621, 10.382, 5.922], [6.006, 6.187, 8.003], [9.541, 4.578, 6.326], [8.461, 1.982, 6.831], [6.672, 6.345, 12.017], [5.733, 6.129, 9.576], [10.496, 9.113, 10.227], [9.264, 9.726, 7.105], [2.688, 7.039, 11.747], [4.967, 0.978, 11.731], [1.624, 3.633, 6.931], [2.227, 0.325, 15.519], [2.167, 1.622, 12.273], [5.227, 0.574, 5.67], [8.996, 6.9, 12.974], [0.638, 4.596, 6.067], [2.441, 5.594, 11.017], [5.017, 7.252, 7.283], [2.524, 2.896, 11.274], [7.592, 10.363, 12.49], [9.304, 4.631, 7.96], [4.519, 5.859, 5.133], [5.155, 7.275, 5.656], [0.322, 10.137, 7.15], [0.209, 4.714, 13.036], [9.004, 5.552, 10.776], [6.736, 7.377, 5.272], [7.656, 9.222, 13.675], [4.384, 8.617, 5.235], [4.37, 9.854, 7.781], [0.34, 8.948, 12.859], [9.963, 3.208, 10.448], [3.129, 4.304, 11.803], [8.979, 3.137, 5.809], [3.646, 1.012, 12.638], [10.008, 3.449, 8.844], [5.915, 2.218, 12.283], [2.074, 6.936, 13.191], [3.658, 2.862, 22.346], [1.946, 6.092, 19.753], [8.901, 1.451, 21.861], [3.66, 1.489, 23.821], [1.911, 3.98, 22.044], [3.599, 7.73, 20.171], [0.159, 2.865, 22.342], [7.022, 5.359, 19.915], [8.862, 2.159, 15.902], [10.19, 3.519, 15.709], [5.407, 1.451, 21.861], [3.656, 6.749, 23.792], [5.601, 7.39, 17.986], [8.882, 8.193, 18.418], [5.573, 2.482, 18.12], [1.913, 9.236, 22.032], [5.302, 6.504, 19.82], [5.57, 4.846, 17.469], [7.159, 4.31, 23.865], [1.838, 4.374, 18.418], [3.655, 4.307, 23.867], [0.162, 8.119, 22.313], [5.407, 5.458, 23.43], [8.907, 3.976, 22.05], [5.098, 9.984, 19.126], [3.664, 9.545, 23.851], [8.911, 0.195, 23.438], [0.21, 7.235, 13.936], [5.406, 3.977, 22.055], [0.161, 4.31, 23.859], [7.161, 8.116, 22.317], [3.651, 3.376, 18.284], [0.158, 6.749, 23.785], [5.404, 6.704, 21.838], [0.296, 1.828, 17.501], [8.832, 6.489, 19.679], [5.416, 9.234, 22.036], [1.911, 6.709, 21.834], [10.111, 10.406, 19.952], [7.048, 7.897, 20.158], [7.156, 1.491, 23.822], [0.163, 9.547, 23.851], [0.16, 1.49, 23.812], [5.528, 1.317, 19.751], [3.663, 8.117, 22.314], [7.156, 6.75, 23.793], [7.061, 3.917, 18.499], [3.846, 5.168, 19.573], [7.17, 2.663, 20.211], [7.406, 0.298, 19.216], [8.903, 6.706, 21.835], [7.165, 9.546, 23.856], [8.745, 5.089, 18.092], [3.938, 2.606, 20.144], [7.173, 9.391, 16.47], [1.91, 5.458, 23.423], [0.271, 7.823, 20.146], [7.156, 2.863, 22.348], [0.036, 5.397, 19.79], [6.837, 9.081, 18.393], [8.908, 5.457, 23.425], [1.044, 9.634, 17.833], [2.521, 3.015, 16.247], [5.414, 0.195, 23.44], [1.914, 1.453, 21.859], [1.453, 3.871, 14.564], [8.911, 9.234, 22.033], [1.914, 0.195, 23.437], [6.024, 6.818, 15.153], [8.986, 1.432, 19.765], [10.43, 3.822, 18.268], [0.968, 5.796, 15.501], [8.11, 1.212, 13.158], [9.584, 4.247, 11.804], [9.323, 0.32, 15.499], [5.239, 6.343, 16.565], [3.003, 1.302, 18.17], [3.931, 9.174, 14.168], [8.504, 9.298, 15.338], [5.965, 10.195, 12.143], [10.371, 9.06, 18.911], [7.247, 2.801, 14.839], [4.719, 4.517, 11.387], [10.342, 2.876, 20.037], [1.741, 8.248, 15.396], [1.868, 1.426, 16.821], [2.269, 8.422, 11.033], [9.545, 7.966, 15.437], [5.582, 8.113, 13.531], [3.568, 5.938, 16.263], [8.482, 2.541, 17.885], [1.332, 2.147, 13.54], [2.072, 6.823, 16.372], [3.038, 9.382, 18.67], [1.896, 7.158, 18.081]]}, "structure_after_r2SCAN": {"cell_angstrom": [10.5, 10.5, 29.0], "elements": "Si O Si Si Si O O Si O O Si O O O O O Si O Si O O O O Si O Si Si O O O O Si O O O Si Si Si O O O Si Si Si Si O Si O O O O O O Si O O Si O O O O O O O O O Si O O Si O O Hf Hf O O O O Hf O Hf O O O O O O O Hf O O O O Hf Hf O O O Hf Hf O O Hf Hf O O O Hf O O O O O O O Hf Hf O Hf O O O O O O O O Hf O Hf O Hf Hf O O Hf O Hf O Hf O Hf Hf O O Ge O Ge O O Ge O Ge O O O O Ge O O Y O O O Ge Y O", "tags": "00010100000110000111010101100011010000111011011010101100001101001110101121222121112211121121222212212221221122112221221111221112121121122122111111111111111111111111111", "positions_angstrom": [[4.517, 4.554, 6.124], [3.075, 4.313, 6.818], [4.161, 9.939, 6.141], [7.863, 6.6, 11.403], [8.043, 7.101, 6.207], [4.427, 0.726, 10.155], [4.951, 3.144, 5.468], [3.866, 0.668, 8.622], [1.1, 3.578, 8.484], [8.564, 9.489, 8.573], [5.426, 1.963, 6.485], [8.144, 10.221, 11.139], [2.711, 4.061, 13.166], [9.339, 2.092, 8.212], [1.422, 2.11, 6.377], [8.844, 5.83, 5.61], [1.598, 0.598, 6.958], [3.361, 8.774, 16.487], [6.917, 2.465, 13.25], [7.609, 7.85, 10.413], [9.036, 8.365, 6.269], [4.072, 6.885, 11.646], [6.899, 2.22, 7.05], [2.526, 9.109, 15.149], [2.257, 0.732, 8.436], [5.111, 5.76, 11.024], [8.631, 9.069, 10.096], [7.51, 6.721, 7.704], [4.508, 1.939, 7.839], [8.569, 0.456, 6.316], [1.118, 0.204, 11.272], [0.752, 9.138, 11.474], [5.689, 4.797, 7.231], [7.794, 3.528, 12.446], [2.621, 10.382, 5.922], [6.006, 6.187, 8.003], [9.541, 4.578, 6.326], [8.461, 1.982, 6.831], [6.364, 6.19, 11.984], [5.618, 6.049, 9.544], [10.146, 8.685, 10.376], [9.264, 9.726, 7.105], [2.394, 6.787, 11.636], [4.704, 0.878, 11.753], [1.624, 3.633, 6.931], [1.743, 0.039, 15.22], [1.845, 1.427, 12.038], [5.227, 0.574, 5.67], [8.769, 6.906, 12.644], [0.638, 4.596, 6.067], [2.144, 5.375, 10.841], [5.017, 7.252, 7.283], [2.287, 2.65, 11.012], [7.322, 10.209, 12.51], [9.304, 4.631, 7.96], [4.519, 5.859, 5.133], [5.155, 7.275, 5.656], [0.322, 10.137, 7.15], [-0.165, 4.73, 12.953], [8.508, 5.36, 10.62], [6.736, 7.377, 5.272], [7.353, 8.98, 13.58], [4.384, 8.617, 5.235], [4.37, 9.854, 7.781], [0.208, 8.778, 12.932], [9.924, 3.23, 10.445], [2.849, 4.066, 11.566], [8.979, 3.137, 5.809], [3.31, 0.861, 12.535], [10.008, 3.449, 8.844], [5.595, 2.116, 12.355], [1.787, 6.616, 13.075], [3.184, 2.484, 22.106], [1.516, 5.743, 19.528], [8.427, 1.073, 21.62], [3.186, 1.112, 23.58], [1.437, 3.602, 21.803], [3.143, 7.364, 19.951], [-0.315, 2.487, 22.101], [6.568, 5.007, 19.637], [8.547, 1.775, 15.675], [9.846, 3.111, 15.305], [4.933, 1.073, 21.62], [3.182, 6.372, 23.551], [5.087, 7.089, 17.756], [8.415, 7.855, 18.192], [5.089, 2.193, 17.896], [1.439, 8.858, 21.792], [4.846, 6.149, 19.572], [5.242, 4.562, 17.145], [6.685, 3.932, 23.624], [1.39, 4.06, 18.186], [3.181, 3.93, 23.626], [-0.312, 7.742, 22.072], [4.933, 5.08, 23.19], [8.433, 3.599, 21.809], [4.629, 9.654, 18.94], [3.19, 9.168, 23.61], [8.437, -0.183, 23.198], [-0.102, 6.936, 13.772], [4.932, 3.6, 21.814], [-0.313, 3.932, 23.618], [6.687, 7.738, 22.076], [3.166, 3.001, 18.046], [-0.316, 6.372, 23.544], [4.93, 6.327, 21.598], [-0.12, 1.557, 17.22], [8.38, 6.145, 19.429], [4.942, 8.856, 21.795], [1.437, 6.332, 21.594], [9.593, 10.046, 19.693], [6.582, 7.543, 19.919], [6.682, 1.114, 23.581], [-0.311, 9.169, 23.61], [-0.314, 1.113, 23.571], [5.065, 0.996, 19.514], [3.189, 7.739, 22.073], [6.682, 6.372, 23.552], [6.626, 3.585, 18.2], [3.422, 4.798, 19.314], [6.704, 2.322, 19.968], [6.927, -0.001, 18.899], [8.429, 6.328, 21.594], [6.691, 9.169, 23.615], [8.329, 4.771, 17.853], [3.434, 2.218, 19.911], [6.724, 8.969, 16.257], [1.436, 5.08, 23.182], [-0.184, 7.47, 19.898], [6.682, 2.486, 22.107], [-0.408, 5.052, 19.582], [6.358, 8.744, 18.179], [8.434, 5.08, 23.184], [0.601, 9.304, 17.609], [2.146, 2.711, 16.015], [4.94, -0.182, 23.199], [1.44, 1.075, 21.618], [1.125, 3.643, 14.346], [8.437, 8.857, 21.792], [1.44, -0.182, 23.196], [5.654, 6.577, 14.909], [8.495, 1.092, 19.529], [9.984, 3.503, 18.095], [0.582, 5.469, 15.37], [7.776, 1.042, 13.293], [9.239, 4.19, 11.72], [8.958, -0.126, 15.519], [4.861, 6.05, 16.294], [2.538, 0.958, 17.906], [3.465, 8.916, 13.881], [8.147, 8.875, 15.246], [5.696, 10.099, 12.165], [9.92, 8.711, 18.662], [6.89, 2.701, 14.851], [4.444, 4.314, 11.167], [9.89, 2.505, 19.816], [1.342, 7.937, 15.234], [1.435, 1.118, 16.539], [2.003, 8.2, 10.978], [9.136, 7.502, 15.297], [5.227, 7.961, 13.377], [3.195, 5.639, 15.984], [8.088, 2.225, 17.65], [0.919, 2.001, 13.216], [1.708, 6.507, 16.177], [2.601, 9.028, 18.408], [1.552, 6.844, 17.878]]}, "run_times": ["melt and quench of 2 cells with the learned potential PET-MAD, 64 runs (167 atoms): 2,322 to 6,673 s each on 4 vCPUs (AMD EPYC, Intel Xeon).", "r²SCAN relaxation, 127 runs (167 atoms): 107 to 737 s each on 16 vCPUs (AMD EPYC, Intel Xeon).", "HSE06 single point, 4 runs (167 atoms): 471 to 529 s each on 16 vCPUs (AMD EPYC)."]}